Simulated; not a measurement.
{"material": "amorphous Sn₀.₇Si₀.₃O₂ on GaN", "family": "amorphous insulators on GaN and silicon carbide", "design": {"channel": "GaN", "host": "Sn", "guest": "Si", "share": 0.3, "nitrogen": 0}, "what": "band alignment of amorphous Sn₀.₇Si₀.₃O₂ on GaN(0001)", "method": "The line-up is the mean of 10 stacks in r²SCAN, and the insulator's edges are the median of 6 vibrating cells in dielectric-dependent PBE0. All were quenched with the learned potential PET-MAD. The channel's edges are HSE06's, with spin–orbit coupling. The code is our DFT code, but for the channel's lattice and spin–orbit shift and the permittivity, which are VASP's. The interfaces are abrupt, with no interlayer. A stack has a gap if r²SCAN gives it over 0.3 eV at its one k-point. The others are averaged in, and the barriers are unsound if they are the majority. The optical permittivity is from r²SCAN in VASP.", "check_against_measurements": {"summary": "Barriers for holes were compared with 18 photoemission values from three groups, mostly of simple oxides on GaN. A change of insulator within one group's values was 0.63 eV off, against 1.03 eV for predicting no change, but among the metal oxides alone it was hardly better than predicting no change. Barriers for electrons failed the same check (1.6 eV off, no better than no change), and oxynitrides, the interface's own dipole and the other properties are unchecked.", "properties": {"barrier for holes": {"bar": "missed, with an error in a change of 0.63 eV, where 0.5 was allowed and predicting no change gives 1.03", "least_change_taken_as_resolved": "0.65 eV"}}, "failed": {"barrier for electrons": "an error in a change of 1.63 eV, against a bar of 0.50 and 1.60 for predicting no change"}}, "known_limit": "Against 12 measured cases on GaN and SiC, ten of this method's conduction edges were within about 0.8 eV, as often high as low. MgO's was about 3 eV too low, and that of an oxide of Al and Ti 1.5 eV too high. So a change in the barrier for electrons between insulators was no better than predicting none.", "caveats": ["By our own rule, a cell is partly crystallised if its cations' strongest Bragg peak is over half a perfect crystal's. Glassy ones have 0.15 to 0.4 of it, and some lie between.", "The hybrid's gaps of these glasses can miss those of real films by about 2 eV either way. Silica's is 9.9 eV against a measured 8.9 (Afanas'ev and Stesmans, 2000), and MgO's barriers on GaN are 2.3 eV for holes and 0.1 for electrons, against a measured 1.2 and 2.8 (Supardan and colleagues, 2019)."], "percent_of_stacks_with_a_gap": 90.0, "channel_gap_ev": 3.154, "values": {"electron_barrier_ev": -0.369, "hole_barrier_ev": 1.615, "insulator_gap_ev": 4.4, "density_g_cm3": 4.579, "optical_permittivity": 3.142}, "standard_errors_of_sampling": {"electron_barrier_ev": 0.164, "hole_barrier_ev": 0.164, "insulator_gap_ev": 0.179, "density_g_cm3": 0.103, "optical_permittivity": 0.068}, "partly_crystallised_but_counted_with_the_rest": {"stacks": "0 of 10", "cells_of_the_glass": "0 of 6"}, "definitions": "The barrier for holes is the channel's valence edge less the insulator's, and that for electrons is the insulator's conduction edge less the channel's. By our own rule, the glass's valence edge passes over one filled level for every 20 anions, which in oxides usually puts it 0.2 to 0.7 eV under the highest, and with nitrogen can put it further. Its conduction edge passes over up to as many empty levels that are spread over fewer than ten atoms.", "run_times": ["r²SCAN and HSE06 on the channel's crystal in our DFT code (4 atoms): 11 s on 16 vCPUs (Intel Xeon).", "melt, quench and vibrations of the glass with PET-MAD, 6 runs (111 atoms): 2,125 to 2,832 s each on 4 vCPUs (AMD EPYC).", "r²SCAN relaxation of the glass in our DFT code, 6 runs (111 atoms): 274 to 1,076 s each on 16 vCPUs (AMD EPYC, Intel Xeon).", "levels of the glass in our DFT code, once with HSE06 and twice with dielectric-dependent PBE0, 6 runs (111 atoms): 330 to 627 s each on 16 vCPUs (AMD EPYC, Intel Xeon).", "melt and quench of the insulator on the channel with PET-MAD, 10 runs (297 atoms): 1,332 to 1,778 s each on 16 vCPUs (AMD EPYC).", "r²SCAN relaxation of the stack in our DFT code, 10 runs (387 atoms): 446 to 1,909 s each on 16 vCPUs (AMD EPYC, Intel Xeon)."]}